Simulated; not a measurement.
{"series": "Capture at the levels of Ba_Hf–H_i in monoclinic HfO₂", "what_changes": "the charge", "about": "These values are gathered from the members' own records, and the series may have further members that aren't given here. A pair of members is compared in the methods that have both. The methods disagree on it if two put it in opposite orders, each by more than any stated margin, and it's otherwise too close to tell if one is within that margin. Signs are counted likewise. A percentage is null where the mean size is within the margin. Agreement between methods doesn't show that they're right.", "quantities": [{"quantity": "the level above the valence band, in eV", "methods_and_checks": ["DFT, in supercells of 120 to 224 sites, with the screened hybrid HSE06, r²SCAN with 1/ε∞ of exact exchange (DD-r²SCAN), the middle-range hybrid HISS and plain r²SCAN. Each has its own band edges and its own curves, along the line between the two charges' minima. A small v is a vacancy. HSE06's levels passed their lab check, missing 55 measured ones, mostly in Si, Ge and GaN, by 0.13 eV on average (10% of the gap), while HISS's and r²SCAN's failed it. HSE06's differences within a host missed by 0.14 eV, nearly their own mean size, its only three in oxides were about 0.4 eV too shallow, and no gate oxide or silicon nitride was checked."], "members": [{"member": "(+1/0)", "note": "0 is never the stable charge. Its own record has further notes.", "HSE06": 1.48, "DD-r²SCAN": 1.79, "HISS": 2.08, "r²SCAN": 0.53}, {"member": "(0/-1)", "note": "0 is never the stable charge. Its own record has further notes.", "HSE06": 1.37, "DD-r²SCAN": 1.84, "HISS": 1.83, "r²SCAN": 0.72}], "agreement": {"margin": 0.03, "all methods": {"on_each_member's_sign": {"agree": 2, "disagree": 0}, "on_each_pair's_order": {"agree": 0}}, "DD-r²SCAN against HSE06": {"on_each_member's_sign": {"agree": 2, "disagree": 0}, "on_each_pair's_order": {"agree": 0}, "mean_difference": 0.39, "mean_absolute_difference_as_percent_of_the_mean_size": 27.4, "mean_absolute_difference_in_changes_between_members_as_percent_of_their_mean_size": 145.5}, "HISS against HSE06": {"on_each_member's_sign": {"agree": 2, "disagree": 0}, "on_each_pair's_order": {"disagree": 0}, "mean_difference": 0.53, "mean_absolute_difference_as_percent_of_the_mean_size": 37.2, "mean_absolute_difference_in_changes_between_members_as_percent_of_their_mean_size": 127.3}, "r²SCAN against HSE06": {"on_each_member's_sign": {"agree": 2, "disagree": 0}, "on_each_pair's_order": {"agree": 0}, "mean_difference": -0.8, "mean_absolute_difference_as_percent_of_the_mean_size": 56.1, "mean_absolute_difference_in_changes_between_members_as_percent_of_their_mean_size": 272.7}}}, {"quantity": "the mean of the two charges' relaxation energies, in eV", "methods_and_checks": ["DFT, in supercells of 120 to 224 sites, with the screened hybrid HSE06, r²SCAN with 1/ε∞ of exact exchange (DD-r²SCAN), the middle-range hybrid HISS and plain r²SCAN. Each has its own band edges and its own curves, along the line between the two charges' minima. A small v is a vacancy. These missed their lab check: 20 in HSE06, mostly in GaN, were too large by 0.17 eV on average (53% of their mean), as an offset and not a factor, though changes within a host were good to 28%."], "members": [{"member": "(+1/0)", "note": "0 is never the stable charge. Its own record has further notes. In r²SCAN the relaxation energy of Ba_Hf–H_i(+1) is from a calculated point that the curves leave out, where the carrier has partly spread.", "HSE06": 3.12, "DD-r²SCAN": 3.25, "HISS": 3.61}, {"member": "(0/-1)", "note": "0 is never the stable charge. Its own record has further notes. r²SCAN's rests on an extended curve.", "HSE06": 1.42, "DD-r²SCAN": 1.51, "HISS": 1.59, "r²SCAN": 1.18}]}, {"quantity": "the classical barrier to capturing an electron, in eV, where the level is in the gap and the curves give one under 2.5", "methods_and_checks": ["DFT, in supercells of 120 to 224 sites, with the screened hybrid HSE06, r²SCAN with 1/ε∞ of exact exchange (DD-r²SCAN), the middle-range hybrid HISS and plain r²SCAN. Each has its own band edges and its own curves, along the line between the two charges' minima. A small v is a vacancy. These missed their lab check: half of 16 in HSE06 were 0.12 to 2.3 eV where the measured activation energy is under 0.09, so a high one doesn't show that the real capture is slow."], "members": [{"member": "(+1/0)", "note": "0 is never the stable charge. Its own record has further notes. HSE06's, DD-r²SCAN's, HISS's and r²SCAN's rest on an extended curve.", "HSE06": 0.01, "DD-r²SCAN": 0.04, "HISS": 0.0, "r²SCAN": 0.01}, {"member": "(0/-1)", "note": "0 is never the stable charge. Its own record has further notes."}]}, {"quantity": "the classical barrier to capturing a hole, in eV, where the level is in the gap and the curves give one under 2.5", "methods_and_checks": ["DFT, in supercells of 120 to 224 sites, with the screened hybrid HSE06, r²SCAN with 1/ε∞ of exact exchange (DD-r²SCAN), the middle-range hybrid HISS and plain r²SCAN. Each has its own band edges and its own curves, along the line between the two charges' minima. A small v is a vacancy. These missed their lab check: half of 16 in HSE06 were 0.12 to 2.3 eV where the measured activation energy is under 0.09, so a high one doesn't show that the real capture is slow."], "members": [{"member": "(+1/0)", "note": "0 is never the stable charge. Its own record has further notes."}, {"member": "(0/-1)", "note": "0 is never the stable charge. Its own record has further notes. HSE06's, DD-r²SCAN's, HISS's and r²SCAN's rest on an extended curve.", "HSE06": 0.01, "DD-r²SCAN": 0.09, "HISS": 0.06, "r²SCAN": 0.01}]}]}